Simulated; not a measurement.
{"formula": "Sr2ZnCoO2S2", "space_group": "P3m1", "property": "band gap", "method": {"name": "HSE06, without phonons or spin–orbit coupling", "program": "dft", "known_error": "In our tests on 44 magnetic insulators of 3d metals, HSE06 missed the measured gap, mostly an edge of absorption, by 0.7 eV on average, and was usually too wide."}, "notes": ["Whether the gap is direct is judged in the zone of the magnetic cell, which is 4 times as large as the crystal's primitive cell and folds its bands.", "Excitations within a partly filled d shell can absorb light far below this gap.", "The remaining notes are on the crystal's structure and ground state.", "r²SCAN can choose the wrong magnetic order, or give one to a crystal that really has none.", "r²SCAN puts the magnetic metals Cr, Fe and Co too low in energy beside many of their compounds, so this crystal's energy above the hull may be too high."], "caution": "The crystal's structure or ground state is in some doubt; see the notes after the results.", "values": {"band_gap_eV": 3.51, "gap_type": "direct", "least_direct_gap_eV": 3.51}, "structure": {"cell": {"a": 3.908, "c": 11.4}, "sites": [["Sr", "1a", 0, 0, 0], ["Sr", "1b", "1/3", "2/3", 0.4911], ["Zn", "1c", "2/3", "1/3", 0.7273], ["Co", "1c", "2/3", "1/3", 0.2311], ["O", "1c", "2/3", "1/3", 0.0687], ["O", "1c", "2/3", "1/3", 0.5624], ["S", "1a", 0, 0, 0.2946], ["S", "1b", "1/3", "2/3", 0.8029]], "relaxed_in": "r²SCAN", "starting_structure": "a calculated one from the Open Quantum Materials Database"}, "ground_state": {"method": "r²SCAN", "program": "dft", "energy_above_hull_meV_per_atom": 5, "band_gap_eV": 1.46, "magnetic_order": "antiferromagnetic"}, "notes_on_the_results": {"notes": ["The remaining notes are on the crystal's structure and ground state.", "A non-collinear magnetic order, of which none was calculated, is likely to be lower."]}, "run_times": {"this_property": ["HSE06 single point with band energies (32 atoms, 15 k-points, bands at 5 k-points, spin-polarised): 2.1 min on 32 vCPUs (AMD EPYC)."]}}